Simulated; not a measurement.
{"formula": "SmS", "space_group": "Fm-3m", "property": "the elastic constants, and the bulk, shear and Young's moduli, in a hybrid", "method": {"name": "small strains in a hybrid, starting from the crystal as relaxed in PBE0", "program": "dft", "run_in": "PBE0", "as_run": ["The DFT code strained the relaxed crystal in PBE0. Its stresses aren't corrected for its coarse k-mesh, since r²SCAN may not hold this insulator's state."], "in_general": "The crystal is strained slightly along each independent direction, in the hybrid that relaxed it and its own magnetic order. Each cell's atoms are relaxed on a coarse k-mesh, and r²SCAN's change of stress on a fine one corrects for that, except in a magnetic or correlated insulator, or where a strain nearly closes r²SCAN's gap. The moduli are Hill's means at 0 K. The DFT code relaxes the crystal and each strained cell's atoms, and gives the stresses. Our own scripts combine them and fit the constants.", "caveats": ["Its ground states have the 4f electrons of Sm in the valence, without multiplets, so a moment is a spin moment alone. The real Sm²⁺ ion has no moment in its ground state, since its orbital moment cancels its spin. So the magnetic order here isn't real, though in our tests with r²SCAN+U it moved the gap by 0.5 eV."]}, "notes": ["The DFT code strained the relaxed crystal in PBE0. Its stresses aren't corrected for its coarse k-mesh, since r²SCAN may not hold this insulator's state."], "values": {"bulk_modulus_in_GPa": 50, "shear_modulus_in_GPa": 36, "Young's_modulus_in_GPa": 87}, "structure": {"cell": {"a": 5.985}, "sites": [["Sm", "4a", 0, 0, 0], ["S", "4b", 0.5, 0.5, 0.5]], "relaxed_in": "PBE0", "starting_structure": "a measured one from the Crystallography Open Database"}, "notes_on_the_results": {"notes": ["Elastic constants in GPa (atoms relaxed under strains of about 1%, averaged over magnetic domains): C₁₁ = 122, C₁₂ = 13.9, C₄₄ = 27.0.", "A polycrystal, by Hill's mean: bulk modulus 50.0 GPa, shear modulus 35.8 GPa, Young's modulus 86.7 GPa, Poisson's ratio 0.21."]}, "run_times": {"this_calculation": ["PBE0 relaxation in a fixed cell for the elastic constants, 5 runs (2 atoms, 9×9×9 k-mesh, spin-polarised, 1 step): 99 s to 5.6 min each on 16 vCPUs (AMD EPYC), summing to 18 min."]}}